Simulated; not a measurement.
{"formula": "Y5Si3", "space_group": "P6_3/mcm", "property": "optical response and colour of a metal", "method": {"name": "r²SCAN", "program": "dft", "known_error": "In our tests on 21 metals, its reflectance near 633 nm missed the measured one by 4 percentage points in the median, but by 19 to 28 in copper, TiN and AuAl₂, and in an earlier test by 38 in VN."}, "notes": ["The spectrum is that of independent particles, without local fields or spin–orbit coupling. The free electrons' damping isn't calculated, but taken as 0.1 eV. The transitions between bands are smeared by 0.1 eV, and their lifetimes, which would smooth peaks and dips, are left out.", "A reflectance is a flat surface's at normal incidence, and the colour is that of its mirror reflection in daylight. They and ε are means over polarisations. The film is free-standing and has that mean ε, and the sunlight is AM1.5G. The sphere is far smaller than the wavelength, and a value for a range is a mean over photon energy. The dip is the lowest clear local minimum from 390 to 750 nm, and its place is only rough.", "The lowest plasmon is taken as the first energy at which ε₁ rises through zero with an ε₂ under 2, or under 5 if that zero is sharp. The strongest peak of energy loss can lie far higher. Over 8 eV ε₁ often grazes zero, so the plasmon can be many eV wide, and another zero could have counted. Its energy hasn't been tested against measurement."], "caution": "The crystal's structure or ground state is in some doubt; see the notes after the results.", "values": {"unscreened_plasma_energy_of_free_electrons_eV": 1.74, "polarisation_of_plasmon_and_onset": "none, as they are those of the mean ε", "lowest_plasmon_eV": 14.22, "interband_onset_eV": null, "reflectance_percent": {"450 nm": 47, "550 nm": 44, "633 nm": 47, "650 nm": 48}, "permittivity_at_633_nm": {"ε1": 3.9, "ε2": 17}, "dip_in_reflectance": {"wavelength_nm": 550, "reflectance_percent": 44}, "interband_ε2": {"0.5 eV": 22, "0.75 eV": 19, "1 eV": 15, "1.25 eV": 17, "1.5 eV": 23, "2 eV": 16, "3 eV": 12, "5 eV": 8.5}, "colour_CIELAB": {"L*": 73, "a*": 2, "b*": -2, "C*": 3}, "sunlight_absorbed_by_an_opaque_piece_percent": 52, "daylight_through_a_10_nm_film_percent": 29, "width_of_hyperbolic_range_eV": 0.0, "absorption_of_a_small_sphere_in_water_um2_per_um3": {"400 to 700 nm": 16, "700 to 1350 nm": 4.7}, "mean_interband_ε2_from_800_to_2500_nm": 18}, "structure": {"cell": {"a": 8.455, "c": 6.401}, "sites": [["Y", "4d", "1/3", "2/3", 0], ["Y", "6g", 0.2435, 0, 0.25], ["Si", "6g", 0.6062, 0, 0.25]], "relaxed_in": "r²SCAN", "starting_structure": "a calculated one from the Materials Project"}, "ground_state": {"method": "r²SCAN", "program": "dft", "energy_above_hull_meV_per_atom": 0, "magnetic_order": "none"}, "notes_on_the_results": {"notes": ["The free electrons' plasma energy is 1.74 eV (1.7 across c and 1.8 along c). The mean ε₁ first rises through zero at 0.47 eV, but with an ε₂ of 26 that is too damped to count as a plasmon. The lowest zero that is sharp, or has little loss, is the plasmon at 14.22 eV.", "Up to 8 eV, the mean ε₂ of the transitions between bands has a local peak of 24 at 1.6 eV. It is already over 1 at 0.3 eV, the lowest energy that is looked at, so no onset is given. A clear window, in which it stays under 1 just above the plasmon, is looked for only where the plasmon lies under 5 eV.", "At 633 nm, depending on the polarisation, it reflects 47% across c and 49% along c, a contrast of 2 points.", "The absorption of a small sphere of it in water has no strong, clear peak between 0.5 and 5 eV, but rises to 53 μm² per μm³ by 5 eV. The sphere's plasmon needs ε₁ near −3.5 and a small ε₂.", "From 3.23 eV to 4.12 eV, ε₁ is negative for one polarisation and positive for another, and that is the widest of several such stretches. But to count as hyperbolic it has to be larger in size than ε₂ in both, and no such range is 0.05 eV wide. Within that stretch it comes nearest at 3.68 eV, where ε is 3.3 + 8.6i across c and −3.3 + 8.9i along c.", "The remaining notes are on the crystal's structure and ground state.", "Learned potentials relaxed some other structures of this formula and put them higher, and DFT didn't calculate them, so one may still be lower."]}, "run_times": {"this_property": ["r²SCAN single point with independent-particle optics (16 atoms, 175 k-points, 160 empty bands): 20 min on 4 vCPUs (AMD EPYC)."]}}